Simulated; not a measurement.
{"formula": "Pr5Si3", "space_group": "I4/mcm", "property": "orbital make-up of the electronic states", "method": {"name": "r²SCAN, with Löwdin's projections of the states", "program": "our DFT code", "known_error": "In our tests on 61 crystals, our DFT code and VASP agreed within 0.05 eV on a centre and 1 point on a share nine times in ten, but another choice of orbitals often changes a share by 10 to 60% of itself, and typically moves a centre by 0.1 eV, or by 0.3 for an early metal's d and 0.7 for a metal's p."}, "notes": ["Our DFT code projects the states on free atoms' orbitals, made orthogonal by Löwdin's method, and our own script averages over energy, so counts and shares are approximate.", "A shell's centre is the mean energy of the middle 80% of its filled states, over all its element's atoms, and its marks are the means around their 10% and 90% points. Its count includes its share of the bonds, so a formally empty shell has one too.", "Energies are from the Fermi level, and states are counted down to −17 eV. A shell may have gaps between its marks, so its centre is a mean and needn't be a level. Weight in a distant band can pull a mark far out, and the centre too.", "Densities of states are of both spins, and are converged to about 5%, except beside narrow peaks and in dips. Those at the Fermi level are averaged over about 0.1 eV, so beside a steep edge they take in its tail.", "The rest of the states lies in shells that aren't named, such as most elements' outer s, or in no orbital, as between the atoms. Most metals' empty p shells aren't projected on, so their neighbours' counts and shares take in part of that weight.", "The d shell of Pr is wide enough to take in part of the neighbours' states, so its weight in the filled states and at the Fermi level can be too high.", "The remaining notes are on the crystal's structure and ground state.", "Pr is calculated as trivalent, with its 4f electrons held in the core, so their moment and levels are left out. Its PAW file is pslibrary's, regenerated with an added f projector that was set by agreement with VASP.", "r²SCAN can give a metal moments that are too large, or that the real one lacks, and can choose the wrong order."], "caution": "The crystal's structure or ground state is in some doubt; see the notes after the results.", "values": {"filled_shells": {"Pr 5d": {"electrons_per_atom": 2.2, "centre_eV": -1.57, "lower_mark_eV": -5.0, "upper_mark_eV": -0.3}, "Si 3p": {"electrons_per_atom": 3.0, "centre_eV": -2.09, "lower_mark_eV": -3.5, "upper_mark_eV": -1.0}}, "states_at_the_fermi_level_per_eV_per_atom": 0.61, "mean_states_per_eV_per_atom_in_ranges_from_the_fermi_level": {"−1.5 to 0 eV": 0.75, "−0.3 to 0 eV": 0.66, "0 to 0.3 eV": 0.89, "0 to 1.5 eV": 0.79}, "shares_at_the_fermi_level_percent": {"Pr 5d": 83, "Si 3p": 9, "the rest": 8}, "states_at_the_fermi_level_per_eV_per_atom_of_its_element": {"Pr 5d": 0.81, "Si 3p": 0.15}}, "structure": {"cell": {"a": 7.902, "c": 14.034}, "sites": [["Pr", "4c", 0, 0, 0], ["Pr", "16l", 0.1779, 0.6779, 0.146], ["Si", "4a", 0, 0, 0.25], ["Si", "8h", 0.3871, 0.8871, 0]], "relaxed_in": "r²SCAN", "starting_structure": "a calculated one from the Materials Project"}, "ground_state": {"method": "r²SCAN", "program": "our DFT code", "energy_above_hull_meV_per_atom": 0, "magnetic_order_without_4f_moments": "ferromagnetic"}, "notes_on_the_results": {"notes": ["Within 1.5 eV of the Fermi level the density of states, per eV and atom and averaged over about 0.1 eV, is highest (1.34) at −1.40 eV. It stays above half of that from −2.53 to −1.18 eV, which reaches beyond those 1.5 eV. Within 1.5 eV of the Fermi level it is lowest (0.29) at −1.00 eV.", "The remaining notes are on the crystal's structure and ground state.", "Learned potentials relaxed some other structures of this formula and put them higher, and DFT didn't calculate them, so one may still be lower."]}, "run_times": {"this_property": ["Our DFT code, r²SCAN single point with density of states (16 atoms, 5×5×5 k-mesh, 10×10×10 k-mesh for the density of states, spin-polarised): 1.8 min on 16 vCPUs (AMD EPYC)."]}}